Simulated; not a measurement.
{"formula": "RbClO4", "space_group": "Pnma", "property": "lattice thermal conductivity", "of": {"temperature_K": 300}, "method": {"name": "the phonons' Boltzmann equation with three-phonon, four-phonon and isotope scattering, and wave-like tunnelling between branches, on forces from r²SCAN", "program": "The DFT code, phono3py 4.13 and FourPhonon 1.3, with our own scripts for the force constants", "known_error": "In our tests near 300 K, some in PBEsol, crystals that were too anharmonic for this method or had imaginary modes came out at 0.3 to 4 times the measured value."}, "notes": ["An element's sites are numbered in the order in which the structure lists them.", "Wavevectors q are in the reciprocal axes of the conventional cell.", "The remaining notes are on the crystal's structure and ground state.", "The gap in r²SCAN is typically 20 to 30% too narrow, by our tests."], "caution": "Some of these results are doubtful; see the notes after them.", "values": {"conductivity_W_per_m_K": null}, "structure": {"cell": {"a": 9.263, "b": 5.772, "c": 7.482}, "sites": [["Rb", "4c", 0.182, 0.25, 0.1608], ["Cl", "4c", 0.0685, 0.25, 0.6901], ["O", "4c", 0.1859, 0.25, 0.5623], ["O", "4c", 0.4312, 0.25, 0.9005], ["O", "8d", 0.0799, 0.0455, 0.8028]], "relaxed_in": "r²SCAN", "starting_structure": "a measured one from the Crystallography Open Database"}, "ground_state": {"method": "r²SCAN", "program": "dft", "energy_above_hull_meV_per_atom": 19, "magnetic_order": "none"}, "notes_on_the_results": {"notes": ["The conductivity isn't settled, since the calculation gives its phonons a mean width of 57.9% of their frequencies, counting none as over 100%, which is too wide for the method, whose limit is 8%. That width may be the method's error, since the crystal has stiff bonds, with phonons up to 1194 cm⁻¹, and where such bonds swing, as in a molecular ion, this method can overstate four-phonon scattering. Without four-phonon scattering, whose calculated rates are unsure once they are so high, the mean width would be 6.3%. The fitted force constants give no imaginary phonon.", "The solution itself came to 0.81 W/(m K), as a mean over directions. That and the figures below may be far off, and count as no values. In our tests, crystals that were too anharmonic mostly came out at 0.4 to 0.9 times their measured conductivities, but CuI at 4 times. The force constants were fitted to the forces in 58 randomly displaced supercells, with Born charges found by perturbation theory with r²SCAN.", "By direction, the solution came to 0.87 W/(m K) along a, 0.77 along b and 0.79 along c.", "The heat capacity is 1.71 MJ/(m³ K). In displacements as large as classical thermal motion's, the cubic forces are 14% of the harmonic ones. The strongest bonds set that figure, which says little of a loosely held atom. Over all the modes, most of which carry little heat, the phonons' widths are on average 57.9% of their frequencies, and would be 6.3% without four-phonon scattering. Four-phonon collisions make 77% of the scattering of those that carry the heat.", "Half of the heat is carried by phonons below 27 cm⁻¹, and nine tenths below 129, in a spectrum that reaches 1194 and whose widest gap runs from 630 to 949. Half is carried by free paths of over 0.96 nm, in modes that hold 0.96% of the heat capacity. Half is carried by phonons that are faster than 1.4 km/s, and half by those that live longer than 0.71 ps. These medians follow whichever modes still carry the heat, so more scattering can raise them.", "By frequency, in steps of 100 cm⁻¹ from zero, the shares of the heat are 88, 3, 0, 0, 2, 0 and 6%, with 1% above 700. By branch, counted from the lowest at each wavevector, the first 6 carry 25, 24, 20, 2, 1 and 1%, and the other 66 together 27%.", "These are the 8 modes with the largest shares of the heat on this mesh of 245 wavevectors, each with its number of equivalent wavevectors, its frequency, speed and lifetime, and their joint share: branch 3 at q = (1/5, 0, 0), ×2, 22 cm⁻¹, 2.9 km/s, 2.8 ps, 7.6%; branch 2 at q = (0, 0, 1/7), ×2, 11 cm⁻¹, 1.6 km/s, 6.7 ps, 4.6%; branch 1 at q = (1/5, 0, 1/7), ×4, 16 cm⁻¹, 1.6 km/s, 2.5 ps, 3.2%; branch 1 at q = (0, 0, 1/7), ×2, 9 cm⁻¹, 1.3 km/s, 7.0 ps, 2.9%; branch 1 at q = (1/5, 1/7, 1/7), ×8, 16 cm⁻¹, 1.4 km/s, 1.4 ps, 2.8%; branch 3 at q = (0, 1/7, 0), ×2, 24 cm⁻¹, 2.8 km/s, 0.75 ps, 2.2%; branch 2 at q = (1/5, 1/7, 1/7), ×8, 22 cm⁻¹, 2.2 km/s, 0.43 ps, 2.1%; branch 3 at q = (0, 1/7, 1/7), ×4, 29 cm⁻¹, 2.5 km/s, 0.54 ps, 1.9%. The modes nearest Γ also stand for the longer waves that the mesh misses, so their shares, and those of the lowest frequencies, depend on the mesh. The four-phonon rates are sampled at random, so the lifetime and share of a mode that is scattered mostly that way can be far off.", "It would be 34% higher without four-phonon scattering, the same with one isotope of each element, and the same by relaxation times, which treat every collision as resisting the flow. Tunnelling between modes gives 94% of it, or 0.76 W/(m K), which is left out of the shares of the heat above. In grains of 100 nm, whose walls scatter every phonon, it is 0.81 W/(m K), or 100% as much. That includes 0.76 W/(m K) of tunnelling, which was calculated again with the walls' scattering added to the modes' widths. Of the heat in those grains, tunnelling aside, half is carried below 27 cm⁻¹ and nine tenths below 132, and the lowest three branches carry 69%. With tunnelling, the conductivity within such a grain is 0.87 W/(m K) along a, 0.77 along b and 0.79 along c. Tunnelling isn't calculated again for the mean values without four-phonon scattering and with one isotope of each element, but is held at 0.76 W/(m K).", "By the fitted force constants, the lowest optical mode at Γ is 37 cm⁻¹, moving the atoms mostly along b, with 53% of its kinetic energy on O (32% on O2 and 15% on O3), 32% on Rb and 14% on Cl; and the lowest mode of the waves that double the cell, at q = (0, 0, 1/2), is 23 cm⁻¹, moving the atoms mostly along b, with 45% of its kinetic energy on Rb, 38% on O (17% on O3 and 15% on O2) and 16% on Cl. Under 40 cm⁻¹ the fit can be off by tens of cm⁻¹, and can hide a weak instability. A mode can be low because its atoms are heavy, so these shares needn't show which atom is held most loosely.", "At 300 K its phonons are strongly damped. Heat then also shifts their frequencies, which is left out, and can change the value by a third or more. The widths and the four-phonon share may be too high, and the conductivity too low, since the crystal has stiff bonds, with phonons up to 1194 cm⁻¹, and where such bonds swing, as in a molecular ion, this method can overstate four-phonon scattering.", "A separate calculation of its harmonic spectrum, by frozen waves, found no imaginary mode at its own wavevectors."]}, "run_times": {"this_property": ["Drawing of randomly displaced supercells: 3 s on 4 vCPUs (AMD EPYC).", "r²SCAN single point, 62 runs: from 5 s (72 atoms, 4 k-points) to 29 s (120 atoms, 6 k-points) on 16 vCPUs (AMD EPYC), summing to 14 min.", "r²SCAN DFPT permittivity and Born charges with their ground state (24 atoms, 24 k-points, further k-points of its own for the field's response): 17 s on 16 vCPUs (AMD EPYC).", "phono3py and FourPhonon, phonon Boltzmann transport with three-phonon scattering and randomly sampled four-phonon processes, after a fit of force constants to given forces (24 atoms, 245 three-phonon q-points): 4.9 min on 16 vCPUs (AMD EPYC).", "Together these used 5.2 vCPU-hours."]}}